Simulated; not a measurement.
{"formula": "CaH2", "space_group": "P6_3/mmc", "property": "elastic stiffness", "method": {"name": "r²SCAN, from the stresses under strains of about 1% with the atoms relaxed, at 0 K", "program": "dft", "known_error": "In our tests of r²SCAN on semiconductors and insulators without moments, the bulk modulus was typically 6% from the measured one (167 crystals), and the shear modulus 4%, mostly too high (57)."}, "notes": ["The constants are the independent ones, in Voigt's notation, with x along a and y in the plane of a and b.", "The first three moduli are a polycrystal's, as Hill's means of Reuss's and Voigt's bounds, and they give the sound speeds and the Debye temperature. The hydrostatic bulk modulus is a single crystal's, in the limit of zero pressure. The minimum conductivity is Cahill's estimate of what vibrations alone would carry in the same solid fully disordered, at high temperature, and isn't the crystal's.", "An elastically stable crystal can still have unstable vibrations.", "The remaining notes are on the crystal's structure and ground state.", "A real form can lie above another if it is made at high pressure or temperature. DFT can also misrank two forms, as r²SCAN puts rutile above anatase, and hcp Co above bcc.", "The gap in r²SCAN is typically 20 to 30% too narrow, by our tests."], "values": {"bulk_modulus_GPa": 50.3, "shear_modulus_GPa": 32.6, "young_modulus_GPa": 80.5, "poisson_ratio": 0.23, "elastically_stable": true, "elastic_constants_GPa": {"C11": 104, "C12": 60.0, "C13": 22.3, "C33": 64.5, "C44": 48.2}, "density_g_per_cm3": 2.1, "hydrostatic_bulk_modulus_GPa": 47.1, "bulk_modulus_bounds_GPa": [47.1, 53.6], "shear_modulus_bounds_GPa": [30.3, 35.0], "universal_anisotropy_index": 0.91, "bulk_over_shear_modulus": 1.54, "young_moduli_along_x_y_z_GPa": [68.4, 68.4, 58.5], "linear_compressibilities_along_x_y_z_per_TPa": [4.39, 4.39, 12.5], "longitudinal_sound_speed_km_per_s": 6.69, "transverse_sound_speed_km_per_s": 3.94, "mean_sound_speed_km_per_s": 4.37, "debye_temperature_K": 583, "minimum_lattice_thermal_conductivity_W_per_m_K": 1.6}, "measured": ["Measured on CaH2 (orthorhombic, Pnma): density 1.902 g/cm³.", "Measured on CaH2 (orthorhombic, Pnma): density 1.9 g/cm³ (calculated from unit cell).", "Measured on CaH2 (distorted PbCl2 type, Pnma): density 1.9 g/cm³."], "structure": {"cell": {"a": 3.798, "c": 5.334}, "sites": [["Ca", "2c", "1/3", "2/3", 0.25], ["H", "2a", 0, 0, 0], ["H", "2d", "1/3", "2/3", 0.75]], "relaxed_in": "r²SCAN", "starting_structure": "a calculated one from the Materials Project"}, "ground_state": {"method": "r²SCAN", "program": "dft", "energy_above_hull_meV_per_atom": 61, "magnetic_order": "none"}, "notes_on_the_results": {"notes": ["The remaining notes are on the crystal's structure and ground state.", "The crystal's relaxation began in space group Cmcm with 6 atoms in the primitive cell, and ended within 0.03 Å of the higher symmetry of space group P6_3/mmc.", "The crystal lies 61 meV per atom above another structure of this formula, a measured one (COD 4103660) in space group Pnma."]}, "run_times": {"this_property": ["r²SCAN relaxation in a fixed cell for the elastic constants, 2 runs (6 atoms, 288 k-points, 3 steps): 7 s each on 16 vCPUs (AMD EPYC).", "r²SCAN relaxation in a fixed cell for the elastic constants, 5 runs (6 atoms, 288 k-points): from 6 s to 10 s (both of those: 3 steps) on 4 vCPUs (AMD EPYC), summing to 38 s.", "Together these used 6.3 vCPU-minutes."]}}